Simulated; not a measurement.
{"formula": "Fe3P", "space_group": "I-4", "property": "a calculation that gave no result", "of": {"calculation": "a search for hops in a learned potential", "settings": {"ion": "Fe", "by": "vacancy"}}, "method": {"name": "a search for hops in a learned potential, for the crystal as relaxed in r²SCAN", "program": "UPET 0.3.1, and the DFT code"}, "notes": ["The remaining notes are on the crystal's structure and ground state.", "r²SCAN can give a metal moments that are too large, or that the real one lacks, and can choose the wrong order."], "structure": {"cell": {"a": 9.115, "c": 4.377}, "sites": [["Fe", "8g", 0.0121, 0.1422, 0.2465], ["Fe", "8g", 0.0855, 0.5991, 0.0123], ["Fe", "8g", 0.1859, 0.7121, 0.4904], ["P", "8g", 0.0252, 0.2086, 0.7445]], "relaxed_in": "r²SCAN", "starting_structure": "a calculated one from the Materials Project"}, "ground_state": {"method": "r²SCAN", "program": "dft", "energy_above_hull_meV_per_atom": 0, "magnetic_order": "ferromagnetic"}, "notes_on_the_results": {"notes": ["No barrier is given for Fe by vacancies, since the lowest path that was found between Fe's own sites needs a hop of 2.79 Å, while P's lie 2.27 Å from them, so that a cycle of jumps through those, which isn't tried, may be lower. So DFT had no sound path to calculate. The search ran in the learned potential PET-OMat, in a supercell of 48 atoms that repeats every 9.1 Å, with the crystal's lattice held. The vacancy and its saddles were then relaxed again in a cell of 288 atoms (15.8 Å), whose energies are given. The vacancy is lowest at Fe1. It is 0.24 eV higher at Fe3 and 0.35 eV higher at Fe2. Energies are counted from the vacancy's lowest form. The vacancy's lowest hops are one from Fe2 to Fe2, of 2.39 Å in the ab plane, with its saddle at 0.91 eV; one from Fe3 to Fe2, of 2.51 Å, at 1.03 eV; one from Fe1 to Fe3, of 2.48 Å, at 1.09 eV; one from Fe1 to Fe3, of 2.62 Å, at 1.21 eV; one from Fe1 to Fe3, of 2.79 Å, at 1.25 eV. Of 19 candidate hops, 11 were followed to a saddle. As the potential relaxes them, without DFT, the hops that it followed to a saddle cross the crystal in all three directions at 1.25 eV, which fails a check and may be far off. That figure doesn't count as a value. Every barrier, place, length and energy here, but the perfect crystal's, comes from structures that the learned potential relaxed and DFT didn't. Within one search, any second potential only recalculates the energies, with no atom moved, and its figures aren't given here."]}, "run_times": {"this_calculation": ["The learned potential PET-OMat, relaxations and nudged elastic bands for a vacancy's hops, then single points of the smaller cell in MACE-MPA-0 (47 atoms, at least 11 paths, minima and saddles relaxed again with 287 atoms): 3.2 min on 16 vCPUs (AMD EPYC)."]}}